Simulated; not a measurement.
{"formula": "RbIn2TaCl8", "space_group": "P2/m", "property": "electric field gradients and quadrupole couplings", "method": {"name": "r²SCAN+rVV10", "program": "dft", "known_error": "In our tests on 74 crystals, 83 quadrupole couplings of various elements lay typically 10% from the measured ones, and within 25% four times in five, though small ones can be far off."}, "notes": ["The gradients are for atoms at rest. Vzz is the tensor's principal value of largest size. A coupling is the size of eQVzz/h, for the isotope's tabulated quadrupole moment Q (Stone, IAEA, INDC(NDS)-0833, 2021). A site's number counts its element's sites in the structure's order.", "Spin–orbit coupling is left out, which can move the gradients at and beside In and Ta. In our tests it moved some heavy elements' by next to nothing, and Bi's in Bi₂Se₃ by over half."], "caution": "Some of these results are doubtful; see the notes after them.", "values": {"sites": {"Rb": {"Vzz_1e21_V_per_m2": -2.79, "asymmetry": 0.73, "isotope": "87Rb", "quadrupole_coupling_size_MHz": 9.01, "highest_NQR_line_MHz": 4.89}, "In": {"Vzz_1e21_V_per_m2": 9.11, "asymmetry": 0.87, "isotope": "115In", "quadrupole_coupling_size_MHz": 170, "highest_NQR_line_MHz": 26.5}, "Ta": {"Vzz_1e21_V_per_m2": -14.8, "asymmetry": 0.13, "isotope": "181Ta", "quadrupole_coupling_size_MHz": 1131, "highest_NQR_line_MHz": 242}, "Cl1": {"Vzz_1e21_V_per_m2": 2.8, "asymmetry": 0.91, "Vzz_axis": "along b", "isotope": "35Cl", "quadrupole_coupling_size_MHz": 5.53, "highest_NQR_line_MHz": 3.13}, "Cl2": {"Vzz_1e21_V_per_m2": 5.91, "asymmetry": 0.38, "Vzz_axis": "towards a neighbouring Ta", "isotope": "35Cl", "quadrupole_coupling_size_MHz": 11.7, "highest_NQR_line_MHz": 5.97}, "Cl3": {"Vzz_1e21_V_per_m2": 8.1, "asymmetry": 0.16, "Vzz_axis": "towards a neighbouring Ta", "isotope": "35Cl", "quadrupole_coupling_size_MHz": 16.0, "highest_NQR_line_MHz": 8.03}}}, "structure": {"cell": {"a": 5.849, "b": 9.192, "c": 7.212, "beta": 109.49}, "sites": [["Rb", "1a", 0, 0, 0], ["In", "2l", 0.5, 0.2321, 0.5], ["Ta", "1b", 0, 0.5, 0], ["Cl", "2m", 0.418, 0, 0.7225], ["Cl", "2n", 0.4106, 0.5, 0.1887], ["Cl", "4o", 0.0602, 0.3164, 0.788]], "relaxed_in": "r²SCAN+rVV10", "starting_structure": "a calculated one from the Alexandria database"}, "ground_state": {"method": "r²SCAN+rVV10", "program": "dft", "energy_above_hull_meV_per_atom": 88, "magnetic_order": "none"}, "notes_on_the_results": {"notes": ["By Löwdin's projections, Cl1's p orbital along the axis of Vzz holds 1.78 electrons, and the two across it 1.88 each on average; Cl2's p orbital along the axis of Vzz holds 1.70 electrons, and the two across it 1.80 each on average; Cl3's p orbital along the axis of Vzz holds 1.70 electrons, and the two across it 1.84 each on average. These counts move charge from anions to cations, so they compare only between sites with like neighbours, and to about 0.03 electron. In our tests an imbalance of under 0.2 electron followed the gradient poorly.", "Where the asymmetry is near 1, Vzz's sign and axis say little.", "The remaining notes are on the crystal's structure and ground state.", "The crystal's strongest bonds, judged by their lengths, formed layers before its relaxation, and now form a three-dimensional network.", "At its size, the gap in r²SCAN+rVV10 is typically 20 to 40% too narrow, by our tests, and can be under half the real one."]}, "run_times": {"this_property": ["r²SCAN+rVV10 single point with electric field gradients (12 atoms, 120 k-points): 10 s on 16 vCPUs (Intel Xeon).", "r²SCAN+rVV10 single point (12 atoms, 120 k-points): 18 s on 16 vCPUs (Intel Xeon).", "Together these used 7.5 vCPU-minutes."]}}